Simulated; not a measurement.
{"formula": "YSi", "space_group": "P2_1/m", "property": "electric field gradients and quadrupole couplings", "method": {"name": "r²SCAN", "program": "dft", "known_error": "In our tests on 74 crystals, 83 quadrupole couplings of various elements lay typically 10% from the measured ones, and within 25% four times in five, though small ones can be far off."}, "notes": ["The gradients are for atoms at rest. Vzz is the tensor's principal value of largest size. A site's number counts its element's sites in the structure's order."], "structure": {"cell": {"a": 5.7, "b": 3.843, "c": 39.734, "beta": 93.57}, "sites": [["Y", "2e", 0.0114, 0.25, 0.086], ["Y", "2e", 0.0632, 0.25, 0.586], ["Y", "2e", 0.1482, 0.25, 0.7859], ["Y", "2e", 0.2529, 0.25, 0.9859], ["Y", "2e", 0.3216, 0.25, 0.1859], ["Y", "2e", 0.4241, 0.25, 0.3859], ["Y", "2e", 0.4764, 0.25, 0.886], ["Y", "2e", 0.6499, 0.25, 0.286], ["Y", "2e", 0.735, 0.25, 0.4859], ["Y", "2e", 0.8374, 0.25, 0.6859], ["Si", "2e", 0.1254, 0.25, 0.2576], ["Si", "2e", 0.2098, 0.25, 0.4575], ["Si", "2e", 0.3378, 0.25, 0.6575], ["Si", "2e", 0.5114, 0.25, 0.0575], ["Si", "2e", 0.5387, 0.25, 0.5575], ["Si", "2e", 0.6231, 0.25, 0.7575], ["Si", "2e", 0.7533, 0.25, 0.9576], ["Si", "2e", 0.7966, 0.25, 0.1576], ["Si", "2e", 0.9246, 0.25, 0.3575], ["Si", "2e", 0.9517, 0.25, 0.8575]], "relaxed_in": "r²SCAN", "starting_structure": "a calculated one from the Open Quantum Materials Database"}, "values": {"sites": {"Y1": {"Vzz_1e21_V_per_m2": -2.13, "asymmetry": 0.31}, "Y2": {"Vzz_1e21_V_per_m2": -2.13, "asymmetry": 0.19}, "Y3": {"Vzz_1e21_V_per_m2": -1.74, "asymmetry": 0.13}, "Y4": {"Vzz_1e21_V_per_m2": -1.72, "asymmetry": 0.16}, "Y5": {"Vzz_1e21_V_per_m2": -1.72, "asymmetry": 0.17}, "Y6": {"Vzz_1e21_V_per_m2": -1.91, "asymmetry": 0.32}, "Y7": {"Vzz_1e21_V_per_m2": -2.14, "asymmetry": 0.31}, "Y8": {"Vzz_1e21_V_per_m2": -2.13, "asymmetry": 0.19}, "Y9": {"Vzz_1e21_V_per_m2": -1.73, "asymmetry": 0.14}, "Y10": {"Vzz_1e21_V_per_m2": -1.91, "asymmetry": 0.32}, "Si1": {"Vzz_1e21_V_per_m2": -2.76, "asymmetry": 0.65, "Vzz_axis": "at 89° to its shortest bond (to Si)"}, "Si2": {"Vzz_1e21_V_per_m2": -2.86, "asymmetry": 0.55, "Vzz_axis": "at 89° to its shortest bond (to Si)"}, "Si3": {"Vzz_1e21_V_per_m2": -2.79, "asymmetry": 0.58, "Vzz_axis": "at 88° to its shortest bond (to Si)"}, "Si4": {"Vzz_1e21_V_per_m2": -2.73, "asymmetry": 0.66, "Vzz_axis": "at 89° to its shortest bond (to Si)"}, "Si5": {"Vzz_1e21_V_per_m2": -2.77, "asymmetry": 0.65, "Vzz_axis": "at 89° to its shortest bond (to Si)"}, "Si6": {"Vzz_1e21_V_per_m2": -2.85, "asymmetry": 0.55, "Vzz_axis": "at 89° to its shortest bond (to Si)"}, "Si7": {"Vzz_1e21_V_per_m2": -2.83, "asymmetry": 0.55, "Vzz_axis": "at 89° to its shortest bond (to Si)"}, "Si8": {"Vzz_1e21_V_per_m2": -2.84, "asymmetry": 0.55, "Vzz_axis": "at 89° to its shortest bond (to Si)"}, "Si9": {"Vzz_1e21_V_per_m2": -2.79, "asymmetry": 0.58, "Vzz_axis": "at 88° to its shortest bond (to Si)"}, "Si10": {"Vzz_1e21_V_per_m2": -2.74, "asymmetry": 0.66, "Vzz_axis": "at 89° to its shortest bond (to Si)"}}}, "ground_state": {"method": "r²SCAN", "program": "dft", "energy_above_hull_meV_per_atom": 0, "magnetic_order": "none"}, "notes_on_the_results": {"notes": ["By Löwdin's projections, Si2's p orbital along the axis of Vzz holds 1.15 electrons, and the two across it 0.96 each on average; Si6's p orbital along the axis of Vzz holds 1.15 electrons, and the two across it 0.96 each on average; Si8's p orbital along the axis of Vzz holds 1.15 electrons, and the two across it 0.96 each on average. These counts move charge from anions to cations, so they compare only between sites with like neighbours, and to about 0.03 electron. In our tests an imbalance of under 0.2 electron followed the gradient poorly.", "At Y1, Y2, Y3, Y4, Y5, Y6, Y7, Y8, Y9 and Y10, a coarser mesh of k-points may change the gradient by up to a quarter, or by 0.04 × 10²¹ V/m² where it is small."]}, "run_times": {"this_property": ["r²SCAN single point with electric field gradients, 2 runs (40 atoms): 22 s (72 k-points) and 34 s (112 k-points) on 16 vCPUs (AMD EPYC).", "r²SCAN single point (40 atoms, 98 k-points): 64 s on 16 vCPUs (AMD EPYC).", "Together these used 32 vCPU-minutes."]}}